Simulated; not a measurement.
{"material": "amorphous Al₀.₇Ga₀.₃O₁.₅ on 4H-SiC", "family": "amorphous insulators on GaN and silicon carbide", "design": {"channel": "4H-SiC", "host": "Al", "guest": "Ga", "share": 0.3, "nitrogen": 0}, "what": "band alignment of amorphous Al₀.₇Ga₀.₃O₁.₅ on 4H-SiC(0001)", "method": "The line-up is the mean of 10 stacks in r²SCAN, and the insulator's edges are the median of 6 vibrating cells in dielectric-dependent PBE0. All were quenched with the learned potential PET-MAD. The channel's edges are HSE06's, with spin–orbit coupling. The code is our DFT code, but for the channel's lattice and spin–orbit shift and the permittivity, which are VASP's. The interfaces are abrupt, with no interlayer. A stack has a gap if r²SCAN gives it over 0.3 eV at its one k-point. The others are averaged in, and the barriers are unsound if they are the majority. VASP is version 6.6.1, in our patched build r9 for the channel, and our patched build r10 for the permittivity. Stacks and cells of the glass are tested by their structures, with limits of our own, and those that fail are left out of the means. A stack fails if no chain of bonds leads through its insulator, if it holds a molecule of N₂, or if it partly crystallised. A cell of the glass fails for either of the last two reasons, and also counts as partly crystallised if neighbouring cations' bond-order vectors q₆ overlap by over 0.5 on average. One with a bond between two anions is also run in r²SCAN on 2×2×2 k-points, and fails unless it has a gap of at least 0.5 eV there. Any that fail several tests are counted under only one. The method's own check against measurements was made without these tests. PET-MAD gives forces in two ways, as the gradient of its energy and by a quicker direct prediction, which needn't agree with it. The glass alone was quenched with the gradient. The stacks, and the glasses in the method's own check against measurements, were quenched with the direct forces. On average, the middles of the stacks' films are 95% as dense as the glass. The optical permittivity is from r²SCAN in VASP.", "check_against_measurements": {"summary": "Barriers for holes were compared with 18 photoemission values from three groups, mostly of simple oxides on GaN. A change of insulator within one group's values was 0.63 eV off, against 1.03 eV for predicting no change, but among the metal oxides alone it was hardly better than predicting no change. Barriers for electrons failed the same check (1.6 eV off, no better than no change), and oxynitrides, the interface's own dipole and the other properties are unchecked.", "properties": {"barrier for holes": {"bar": "missed, with an error in a change of 0.63 eV, where 0.5 was allowed and predicting no change gives 1.03", "least_change_taken_as_resolved": "0.65 eV"}}, "failed": {"barrier for electrons": "an error in a change of 1.63 eV, against a bar of 0.50 and 1.60 for predicting no change"}}, "known_limit": "Against 12 measured cases on GaN and SiC, ten of this method's conduction edges were within about 0.8 eV, as often high as low. MgO's was about 3 eV too low, and that of an oxide of Al and Ti 1.5 eV too high. So a change in the barrier for electrons between insulators was no better than predicting none.", "caveats": ["By our own rule, a cell is partly crystallised if its cations' strongest Bragg peak is over half a perfect crystal's. Glassy ones have 0.15 to 0.4 of it, and some lie between.", "The hybrid's gaps of these glasses can miss those of real films by about 2 eV either way. Silica's is 9.9 eV against a measured 8.9 (Afanas'ev and Stesmans, 2000), and MgO's barriers on GaN are 2.3 eV for holes and 0.1 for electrons, against a measured 1.2 and 2.8 (Supardan and colleagues, 2019)."], "against_photoemission": "This very pair wasn't compared. In the check's Al₂O₃ on 4H-SiC, the insulator's conduction edge over the channel's valence edge is 0.82 eV below one group's measured value, and the barrier for holes is 0.71 eV above one group's measured value. This design may miss by another amount.", "percent_of_stacks_with_a_gap": 100.0, "channel_gap_ev": 3.137, "values": {"electron_barrier_ev": 0.108, "hole_barrier_ev": 2.991, "insulator_gap_ev": 6.236, "density_g_cm3": 3.604, "optical_permittivity": 2.867}, "standard_errors_of_sampling": {"electron_barrier_ev": 0.118, "hole_barrier_ev": 0.095, "insulator_gap_ev": 0.136, "density_g_cm3": 0.045, "optical_permittivity": 0.022}, "tests_of_the_structures": {"stacks": {"calculated": 10, "passed": 10}, "cells_of_the_glass": {"calculated": 6, "passed": 6}}, "definitions": "The barrier for holes is the channel's valence edge less the insulator's, and that for electrons is the insulator's conduction edge less the channel's. By our own rule, the glass's valence edge passes over one filled level for every 20 anions, which in oxides usually puts it 0.2 to 0.7 eV under the highest, and with nitrogen can put it further. Its conduction edge passes over up to as many empty levels that are spread over fewer than ten atoms.", "run_times": ["r²SCAN and HSE06 on the channel's crystal in our DFT code (8 atoms): 8 s on 16 vCPUs (Intel Xeon).", "melt and quench of the insulator on the channel with PET-MAD, 10 runs (295 atoms): 1,167 to 4,394 s each on 16 vCPUs (AMD EPYC).", "r²SCAN relaxation of the stack in our DFT code, 10 runs (391 atoms): 156 to 462 s each on 16 vCPUs (AMD EPYC, Intel Xeon).", "melt, quench and vibrations of the glass with PET-MAD, on its energy's gradient, 6 runs (125 atoms): 5,572 to 5,765 s each on 4 vCPUs (AMD EPYC).", "r²SCAN relaxation of the glass in our DFT code, 6 runs (125 atoms): 160 to 303 s each on 16 vCPUs (AMD EPYC, Intel Xeon).", "levels of the glass in our DFT code, once with HSE06 and twice with dielectric-dependent PBE0, 6 runs (125 atoms): 225 to 389 s each on 16 vCPUs (AMD EPYC, Intel Xeon)."]}